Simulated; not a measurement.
{"formula": "RbCu2VS4", "space_group": "Ama2", "property": "relaxed structure and ground state", "method": {"name": "MS2", "program": "VASP 6.6.1", "in_general": "The crystal is relaxed with density functional theory in VASP, a plane-wave PAW code, using MS2, a meta-GGA functional, with spin. DFT starts from a learned potential's guess (PET-MAD or PET-OMat) where that lies near the starting structure, and from the starting structure too where the guess goes far. A few collinear magnetic orders are tried wherever a moment survives, and the relaxation keeps the starting symmetry unless such an order lowers it. All this is at 0 K, for perfectly ordered crystals, without zero-point energy, spin–orbit coupling, a Hubbard U or long-range dispersion forces. VASP gives the energies, forces and stresses, and our own optimiser moves the atoms and the cell, with the stress corrected for the finite cutoff. In our tests, runs on one structure settled in states up to 0.17 eV per atom apart, and volumes were up to 8% too small."}, "structure": {"cell": {"a": 7.396, "b": 18.426, "c": 5.369}, "sites": [["Rb", "4b", 0.25, 0.1831, 0], ["Cu", "4a", 0, 0, 0.2614], ["Cu", "4b", 0.25, 0.3964, 0.2443], ["V", "4b", 0.25, 0.3944, 0.7448], ["S", "4b", 0.25, 0.2995, 0.5084], ["S", "4b", 0.25, 0.4938, 0.51], ["S", "8c", 0.0082, 0.3942, 0.9801]], "relaxed_in": "MS2", "starting_structure": "a measured one from the Crystallography Open Database", "before_relaxation": {"space_group": "Ama2", "cell": {"a": 7.382, "b": 18.187, "c": 5.413}, "sites": [["Rb", "4b", 0.25, 0.1822, 0], ["Cu", "4a", 0, 0, 0.2703], ["Cu", "4b", 0.25, 0.3943, 0.2479], ["V", "4b", 0.25, 0.3911, 0.7486], ["S", "4b", 0.25, 0.296, 0.5118], ["S", "4b", 0.25, 0.4924, 0.5159], ["S", "8c", 0.0076, 0.3908, 0.9807]]}}, "values": {"volume_Å3_per_atom": 22.86, "density_g_per_cm3": 3.56, "formation_energy_eV_per_atom": -0.843, "band_gap_eV": 1.39, "least_direct_gap_eV": 1.46, "magnetic_order": "none"}, "measured": ["Measured at an unlisted temperature: a = 7.382 Å, b = 18.187 Å and c = 5.413 Å (Tillinski et al., Acta Crystallographica C, 2001; COD 2011900). The relaxed volume is 0.7% larger. In the measured cell, the relaxed fractional coordinates put every atom within 0.07 Å of its measured place."], "notes_on_the_results": {"notes": ["Relaxed RbCu₂VS₄: space group Ama2, 16 atoms in the primitive cell, 22.86 Å³ per atom, 3.56 g/cm³", "Neighbours: Rb has 9 S at 3.40 to 3.71 Å [2 more S at 4.28 Å]. Cu1 and Cu2 have 4 S at 2.28 to 2.29 Å and 2 V at 2.68 to 2.69 Å [CuS₄ tetrahedron, angles 103 to 118°]. V has 4 S (1 at 2.16, 2 at 2.19 and 1 at 2.22 Å) and 4 Cu (1 at 2.68 and 3 at 2.69 Å) [VS₄ tetrahedron]. S1 has 1 V at 2.16 Å, 1 Cu at 2.28 Å (V–S–Cu 74°) and 4 Rb (1 at 3.40, 1 at 3.47 and 2 at 3.71 Å). S2 has 1 V at 2.22 Å, 3 Cu at 2.29 Å and 1 Rb at 3.49 Å. S3 has 1 V at 2.19 Å, 2 Cu at 2.28 Å and 2 Rb at 3.51 and 3.67 Å. The shortest Cu–Cu distance is 3.70 Å.", "Formation energy: −0.843 eV per atom, from bcc Rb (space group Im-3m), fcc Cu (space group Fm-3m), bcc V (space group Im-3m) and orthorhombic S₈ (space group Fddd).", "Magnetism: no moments survive from a start with parallel spins.", "Band gap (MS2): 1.39 eV, indirect, from the zone-boundary point k = (0, 0.5, 0.5) to a point near k = (0.27, 0, 0). The least direct gap is 1.46 eV, at the zone-boundary point k = (0, 0.5, 0.5). Here k is in the reciprocal axes of the conventional cell."]}, "run_times": {"this_calculation": ["VASP, MS2 single point (16 atoms, 20 k-points, spin-polarised, light settings): 12 min on 4 vCPUs (AMD EPYC).", "VASP, MS2 single point (16 atoms, 60 k-points): 6.7 min on 16 vCPUs (AMD EPYC).", "The learned potential PET-OMat, finite-difference Hessian to precondition DFT's relaxation (16 atoms): 12 s on 4 vCPUs (AMD EPYC).", "VASP, MS2 relaxation (16 atoms, 20 k-points, 3 steps): 13 min on 16 vCPUs (AMD EPYC).", "VASP, MS2 single point with band energies (16 atoms, 36 k-points, bands at 93 k-points): 56 min on 16 vCPUs (AMD EPYC).", "Together these used 21 vCPU-hours."]}}